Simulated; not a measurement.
{"formula": "CuInZrTe2S", "space_group": "Cmcm", "property": "effective masses", "method": {"name": "r²SCAN without spin–orbit coupling or phonons, as the bare bands' conductivity masses, averaged over each edge's carriers at 300 K", "program": "The DFT code and BoltzTraP2 26.3.1", "known_error": "Our tests don't cover masses that fail their checks, or that are from a gap under 0.1 eV."}, "notes": ["Carrier masses, by BoltzTraP2 on the DFT code's bands in r²SCAN without spin–orbit coupling, whose gap is 0.07 eV. They are averaged over the carriers in all of a band edge's valleys at 300 K, with one relaxation time. The figures in these notes are only a guide, and aren't given as values.", "The remaining notes are on the crystal's structure and ground state.", "r²SCAN puts Cu's and Ag's filled d levels too high, so such a compound's gap is typically 0.6 to 1.1 eV too narrow, and can close."], "caution": "Some of these results are doubtful; see the notes after them.", "values": {"electron_mass_mₑ": null, "hole_mass_mₑ": null}, "structure": {"cell": {"a": 3.958, "b": 15.061, "c": 10.078}, "sites": [["Cu", "4c", 0, 0.4739, 0.25], ["In", "4c", 0, 0.7184, 0.25], ["Zr", "4a", 0, 0, 0], ["Te", "8f", 0, 0.3625, 0.054], ["S", "4c", 0, 0.0551, 0.25]], "relaxed_in": "r²SCAN", "starting_structure": "a calculated one from the Open Quantum Materials Database"}, "ground_state": {"method": "r²SCAN", "program": "dft", "energy_above_hull_meV_per_atom": 96, "magnetic_order": "none"}, "notes_on_the_results": {"notes": ["Electrons, whose edge lies at Γ: 0.095 mₑ along a, 0.33 along c and 0.49 along b, with a harmonic mean of 0.19. Their density-of-states mass, with all bands and valleys, is 0.22 mₑ. At the edge's own wavevector, the next band lies 0.27 eV higher. Among the states within 0.1 eV of the edge, that vertical distance falls to about 0.19 eV.", "Holes, whose edge lies at Γ: 0.091 mₑ along a, 0.96 along b and 1.74 along c, with a harmonic mean of 0.24. Their density-of-states mass, with all bands and valleys, is 0.62 mₑ. At the edge's own wavevector, the next band lies 0.04 eV lower. Among the states within 0.1 eV of the edge, that vertical distance falls to about 0.01 eV.", "With a gap under 0.1 eV the masses are unsure, since a slight error in the levels could close it, or change a light mass greatly."]}, "run_times": {"this_property": ["r²SCAN single point with band energies, 6 runs (12 atoms, 144 k-points): from 10 s (bands at 48 k-points) to 24 s (bands at 320 k-points) on 16 vCPUs (AMD EPYC), summing to 1.8 min.", "r²SCAN single point with band energies (12 atoms, 144 k-points, bands at 1 k-point): 18 s on 4 vCPUs (AMD EPYC).", "BoltzTraP2, band interpolation and Boltzmann transport (12 atoms, 6 bands, 679 irreducible k-points): 15 s on 4 vCPUs (AMD EPYC).", "Together these used 31 vCPU-minutes."]}}